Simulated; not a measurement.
{"formula": "Y3Mg3Pd2Ag", "space_group": "P-62m", "property": "optical response and colour of a metal", "method": {"name": "r²SCAN", "program": "dft", "known_error": "In our tests on 21 metals, its reflectance near 633 nm missed the measured one by 4 percentage points in the median, but by 19 to 28 in copper, TiN and AuAl₂, and in an earlier test by 38 in VN."}, "notes": ["The spectrum is that of independent particles, without local fields or spin–orbit coupling. The free electrons' damping isn't calculated, but taken as 0.1 eV. The transitions between bands are smeared by 0.1 eV, and their lifetimes, which would smooth peaks and dips, are left out.", "A reflectance is a flat surface's at normal incidence, and the colour is that of its mirror reflection in daylight. They and ε are means over polarisations. The film is free-standing and has that mean ε, and the sunlight is AM1.5G. The sphere is far smaller than the wavelength, and a value for a range is a mean over photon energy. The dip is the lowest clear local minimum from 390 to 750 nm, and its place is only rough.", "The lowest plasmon is taken as the first energy at which ε₁ rises through zero with an ε₂ under 2, or under 5 if that zero is sharp. The strongest peak of energy loss can lie far higher. Over 8 eV ε₁ often grazes zero, so the plasmon can be many eV wide, and another zero could have counted. Its energy hasn't been tested against measurement."], "structure": {"cell": {"a": 7.564, "c": 4.027}, "sites": [["Y", "3f", 0.4182, 0, 0], ["Mg", "3g", 0.7503, 0, 0.5], ["Pd", "2d", "1/3", "2/3", 0.5], ["Ag", "1a", 0, 0, 0]], "relaxed_in": "r²SCAN", "starting_structure": "a calculated one from the Open Quantum Materials Database"}, "values": {"unscreened_plasma_energy_of_free_electrons_eV": 3.67, "least_unscreened_plasma_energy_over_polarisations_eV": 2.89, "polarisation_of_plasmon_and_onset": "along c", "lowest_plasmon_eV": 11.21, "interband_onset_eV": null, "reflectance_percent": {"450 nm": 52, "550 nm": 62, "633 nm": 65, "650 nm": 64}, "permittivity_at_633_nm": {"ε1": -9.7, "ε2": 17}, "dip_in_reflectance": {"wavelength_nm": 420, "reflectance_percent": 48}, "interband_ε2": {"0.5 eV": 94, "0.75 eV": 69, "1 eV": 34, "1.25 eV": 18, "1.5 eV": 16, "2 eV": 15, "3 eV": 9.1, "5 eV": 4.5}, "plasmonic_quality_−ε1/ε2_at_633_nm": 0.59, "colour_CIELAB": {"L*": 83, "a*": -1, "b*": 9, "C*": 9}, "sunlight_absorbed_by_an_opaque_piece_percent": 34, "daylight_through_a_10_nm_film_percent": 32, "width_of_hyperbolic_range_eV": 0.0, "absorption_of_a_small_sphere_in_water_um2_per_um3": {"400 to 700 nm": 24, "700 to 1350 nm": 5.7}, "mean_interband_ε2_from_800_to_2500_nm": 42}, "ground_state": {"method": "r²SCAN", "program": "dft", "energy_above_hull_meV_per_atom": 4, "magnetic_order": "none"}, "notes_on_the_results": {"notes": ["The free electrons' plasma energy is 3.67 eV (2.9 across c and 4.9 along c). The plasmon is given for light polarised along c, where the crystal conducts best. With the transitions between bands, the lowest plasmon lies at 11.21 eV, where that polarisation's ε₁ rises through zero and ε₂, with the free electrons' part, is 0.81.", "Up to 8 eV, the mean ε₂ of the transitions between bands has a local peak of 20 at 1.7 eV. For light polarised along c, the ε₂ of the transitions between bands is already over 1 at 0.3 eV, the lowest energy that is looked at, so no onset is given. A clear window, in which it stays under 1 just above the plasmon, is looked for only where the plasmon lies under 5 eV.", "Between 0.5 and 5 eV, a small sphere of it in water absorbs with its most prominent peak at 4.64 eV, where its cross-section for each volume is 97 μm² per μm³ and ε is −1.8 + 4.3i for the polarisation that absorbs most. The sphere's plasmon needs ε₁ near −3.5 and a small ε₂."]}, "run_times": {"this_property": ["r²SCAN single point with independent-particle optics (9 atoms, 396 k-points, 82 empty bands, k·p interpolation between the k-points): 20 min on 4 vCPUs (AMD EPYC)."]}}